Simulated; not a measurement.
{"formula": "W3MoS8", "space_group": "P-6m2", "property": "refractive index and optical absorption", "method": {"name": "r²SCAN+rVV10 by independent particles, moved to HSE06's gap, without excitons, local fields, phonons or spin–orbit coupling", "program": "dft", "known_error": "In our tests on 54 crystals with direct gaps over 1.2 eV, it missed the refractive index measured below the gap by 3% on average, while Abbe numbers were about a quarter too high, and absorption near the edge was often only half the measured."}, "notes": ["Local fields would lower the index and the absorption most for light polarised perpendicular to its layers. In our tests on four layered semiconductors, that index less the one within the layers was 0.2 to 0.6 too high, so a large birefringence may be half the real one, and a small one many times too small or of the wrong sign. If p, d or f levels of W form a band edge, spin–orbit coupling mixes them, which can brighten a weak or forbidden transition, though not one that parity forbids, and can shrink the spread between polarisations.", "The onsets share the error of HSE06's gap. In our tests on 150 semiconductors to which it gave 1 to 4 eV, HSE06 missed the measured gap by 0.3 eV on average, and was up to about 1 eV too narrow in ionic ones."], "caution": "Some of these results are doubtful; see the notes after them.", "values": {"refractive_index_at_long_wavelengths": 3.35, "electronic_permittivity": 11.2, "refractive_index_at_589_nm": 4.03, "refractive_index_at_589_nm_by_polarisation": {"across c": 4.45, "along c": 3.03}, "birefringence_at_long_wavelengths": 0.733, "birefringence_at_589_nm": 1.419, "abbe_number": null, "onset_of_direct_absorption_at_1_per_μm_eV": 2.14, "onset_above_band_gap_eV": 0.83, "onset_of_direct_absorption_at_10_per_μm_eV": 2.33, "direct_absorption_at_589_nm_per_μm": 0.32, "efficiency_of_an_ideal_solar_cell_0.5_μm_thick_by_direct_absorption_percent": 11.6}, "structure": {"cell": {"a": 3.171, "c": 24.954}, "sites": [["W", "1a", 0, 0, 0], ["W", "2h", "1/3", "2/3", 0.2503], ["Mo", "1b", 0, 0, 0.5], ["S", "2g", 0, 0, 0.1877], ["S", "2g", 0, 0, 0.3129], ["S", "2h", "1/3", "2/3", 0.0626], ["S", "2h", "1/3", "2/3", 0.4376]], "relaxed_in": "r²SCAN+rVV10", "starting_structure": "an ordered model of a disordered alloy, made by putting other elements into a structure from the Materials Project or the Crystallography Open Database and relaxing it with the learned potential PET-OMat"}, "ground_state": {"method": "r²SCAN+rVV10", "program": "dft", "energy_above_hull_meV_per_atom": 0, "magnetic_order": "none"}, "notes_on_the_results": {"notes": ["Every transition is moved up by 0.32 eV, which makes the least direct gap 1.87 eV, as in HSE06. The band gap in HSE06 is 1.31 eV, and without phonons nothing is absorbed between the two.", "The transition across r²SCAN+rVV10's least direct gap, at K, is weak: its Kane energy 2|p|²/m is 0.07 eV, as a mean over polarisations (0.10 across c and 0.00 along c). The first transition at that point whose mean Kane energy is 1 eV or more lies 0.29 eV higher.", "Some polarisation reaches 1 per μm at 2.14 eV, and at 2.78 eV all of them do, a spread of 0.65 eV. By axis, it is first reached at 2.14 eV across c and 2.78 eV along c.", "Up to 9 eV, the mean ε₂, smoothed, has peaks of 17 at 3.2 eV and 12 at 5.5 eV.", "Light of 589 nm lies above the direct gap, so the index there is the real part of a complex one, which we haven't tested and which can change fast with the wavelength. The mean index rises by 0.3557 from 656 to 486 nm, for an Abbe number of 8.6, which doesn't count, since the crystal absorbs at or near those wavelengths.", "Sunlight (AM1.5G) offers 35.6 mA/cm² above the band gap of 1.31 eV, of which a film 500 nm thick on a mirror, with no reflection at its front, absorbs 12.7 by direct transitions. With only the radiative loss of a perfect absorber with that gap, a film's efficiency would be 11.6%. With so indirect a gap a real film also absorbs with a phonon's help, as silicon does, and could be far more efficient.", "Spin–orbit coupling, which is left out, narrows the least direct gap by 0.22 eV, and may move the onsets by as much. The absorption at 589 nm could then be much stronger.", "The remaining notes are on the crystal's structure and ground state.", "At its size, the gap in r²SCAN+rVV10 is typically 20 to 40% too narrow, by our tests, and can be under half the real one."]}, "run_times": {"this_property": ["HSE06 single point with band energies (12 atoms, 162 k-points, bands at 1 k-point): 44 s on 16 vCPUs (AMD EPYC).", "HSE06 single point (12 atoms, 162 k-points): 64 s on 16 vCPUs (AMD EPYC).", "r²SCAN+rVV10 single point with independent-particle optics, 2 runs (12 atoms, 242 k-points): 28 s (1 k-point for the optics, 39 empty bands) and 6.8 min (64 empty bands) on 4 vCPUs (AMD EPYC).", "Together these used 58 vCPU-minutes."]}}